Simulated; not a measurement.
{"formula": "BaCu2GeS4", "space_group": "P3_121", "property": "point defect", "of": {"defect": "interstitial H"}, "method": {"name": "HSE06 supercell at one k-point, with the atoms held where r²SCAN left them after a search in PBEsol, and corrected for its size", "program": "VASP 6.6.1, with our DFT code for the band gap and the permittivities, and pydefect 0.10.1 for the correction", "known_error": "Hydrogen's levels were 0.09 eV from measured ones on average in eight semiconductors."}, "notes": ["Charges from +1 to −1 were calculated, in a supercell of 72 atoms whose images lie 10.8 Å apart. There, at one mean-value k-point, away from Γ, VASP relaxed 13 defect structures with PBEsol, and then, with r²SCAN, the best at each charge that the defect held. A relaxation stops, often at its first step in the second functional, once it is predicted to gain under 4 meV more in the first or 8 meV in the second, and that gain is counted. One that runs out of steps may have up to 50 meV left. The size correction (after Kumagai and Oba) uses a static permittivity of 10.3 to 10.4 by axis.", "Only its likeliest places were calculated, so a lower one may have been missed. Only the nearest neighbours are listed, so longer bonds may be left out.", "The remaining notes are on the crystal's structure and ground state.", "A measured crystal that otherwise matches it is reported with a distortion to a lower symmetry, which the calculated one lacks.", "r²SCAN puts Cu's and Ag's filled d levels too high, so such a compound's gap is typically 0.6 to 1.1 eV too narrow, and can close."], "values": {"host_band_gap_eV": 2.39, "stable_charges": [1, -1], "transition_levels": [{"charges": "+1/-1", "above_valence_band_eV": 1.12, "below_conduction_band_eV": 1.27}]}, "structure": {"cell": {"a": 6.229, "c": 15.446}, "sites": [["Ba", "3a", 0.4318, 0, "1/3"], ["Cu", "6c", 0.0684, 0.4218, 0.4221], ["Ge", "3b", 0.2886, 0, "5/6"], ["S", "6c", 0.0461, 0.5306, 0.0528], ["S", "6c", 0.0944, 0.7632, 0.498]], "relaxed_in": "r²SCAN", "starting_structure": "a measured one from the Crystallography Open Database"}, "ground_state": {"method": "r²SCAN", "program": "our DFT code", "energy_above_hull_meV_per_atom": 0, "magnetic_order": "none"}, "notes_on_the_results": {"notes": ["VASP then ran HSE06 on three of the defect's structures and on the perfect cell, with the atoms held. Those are the states that were stable in r²SCAN or might become so, and the hybrid hasn't tested any other charge. The valence-band top is the perfect cell's highest level, moved by r²SCAN's step from its k-point to the true top, and the gap of 2.4 eV is HSE06's by our DFT code.", "As the Fermi level rises through the gap, the defect's charge goes from +1 to −1. (+1/−1) lies 1.12 eV above the valence-band top and 1.27 eV below the conduction-band bottom. It takes more than one electron at once (negative U), and there the charge 0 lies 0.19 eV higher.", "Counting from the valence-band top, the study from r²SCAN's energies, in the same gap, has (+1/−1) at 1.07 eV.", "At a charge of +1, it has 1 S at 1.39 Å. At a charge of −1, it has 1 Cu at 1.60 Å, and one Cu atom has moved 1.1 Å towards it.", "The remaining notes are on the crystal's structure and ground state.", "The crystal's relaxation began in space group P3_1 with 24 atoms in the primitive cell, and ended within 0.03 Å of the higher symmetry of space group P3_121."]}, "run_times": {"this_property": ["Our DFT code, r²SCAN single point (24 atoms, 36 k-points): 27 s on 4 vCPUs (Intel Xeon Platinum 8259CL).", "Our DFT code, HSE06 single point with band energies (24 atoms, 36 k-points, bands at 1 k-point): 4.3 min on 16 vCPUs (AMD EPYC).", "Our DFT code, r²SCAN single point with band energies (24 atoms, 50 k-points, bands at 4 k-points): 38 s on 4 vCPUs (Intel Xeon Platinum 8488C).", "Our DFT code, r²SCAN DFPT Γ-point phonons, permittivity and Born charges with their ground state (24 atoms, 50 k-points, further k-points of its own for the field's response): 4.0 min on 16 vCPUs (AMD EPYC).", "pydefect, finite-size charge corrections, 15 runs: 2 to 3 s each on 4 vCPUs (AMD EPYC), summing to 38 s.", "Its runs, timed or not, include those on the perfect crystal, and the semilocal search for the defect's structures."]}}